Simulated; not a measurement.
{"formula": "KMnScF6", "space_group": "P-31c", "property": "band gap", "method": {"name": "HSE06, without phonons or spin–orbit coupling", "program": "dft"}, "notes": ["Excitations within a partly filled d shell can absorb light far below this gap.", "The remaining notes are on the crystal's structure and ground state.", "r²SCAN+U can choose the wrong magnetic order, or give one to a crystal that really has none."], "caution": "The crystal's structure or ground state is in some doubt; see the notes after the results.", "structure": {"cell": {"a": 5.599, "c": 11}, "sites": [["K", "2b", 0, 0, 0], ["Mn", "2c", "1/3", "2/3", 0.25], ["Sc", "2d", "2/3", "1/3", 0.25], ["F", "12i", 0.0136, 0.3841, 0.6496]], "relaxed_in": "r²SCAN+U (U = 1.7 eV on Mn)", "starting_structure": "a calculated one from the Alexandria database"}, "values": {"band_gap_eV": 5.71, "gap_type": "direct", "valence_top_at": "Γ", "conduction_bottom_at": "Γ", "least_direct_gap_eV": 5.71, "sizes_of_the_largest_moments_within_atomic_spheres_μB": {"Mn": 4.29}}, "ground_state": {"method": "r²SCAN+U", "program": "dft", "energy_above_hull_meV_per_atom": 37, "band_gap_eV": 4.54, "magnetic_order": "ferromagnetic", "kind_of_order_is_decided_in_this_method": false}, "notes_on_the_results": {"notes": ["Both edges belong to the majority spin.", "The remaining notes are on the crystal's structure and ground state.", "The magnetic order is undecided, since the lowest states are too close to rank with confidence.", "The gap depends on the order: in r²SCAN+U and on the same k-points, another state, with opposed spins and no net moment, has a gap that is 0.15 eV wider."], "on_the_method": {"known_error": "We have no test on such salts of divalent manganese, and in our tests on ten ionic halides without moments, to which it gave 4 to 6 eV, HSE06 was 1.1 to 2.6 eV narrower than the measured band gap."}}, "run_times": {"this_property": ["HSE06 single point (18 atoms, 32 k-points, spin-polarised): 41 s on 16 vCPUs (Intel Xeon)."]}}